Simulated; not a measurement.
{"formula": "Mg3Pd3In", "space_group": "R-3m", "property": "relaxed structure and formation energy", "method": {"name": "r²SCAN", "program": "dft", "known_error": "On alloys and other crystals with few anions or none in our tests, it missed measured formation enthalpies by 0.05 eV per atom and volumes by 1.5% on average. Its competing phases and elements may have used any of our builds. Put on one zero, their energies agreed within 0.13 meV per atom in nine of ten, but about one magnetic run in fifty ended in another state."}, "notes": ["A learned potential took the relaxation's first steps, and DFT finished it. No distortion of lower symmetry was looked for, except any that an order of spins or orbitals brings, so the crystal may be unstable against one.", "The hull is built from a list of measured and predicted phases of these elements, in the same method. Most of those were relaxed by a learned potential and then loosely by DFT, which in a few left the potential's cell as it was.", "In our tests the cohesive energies of 22 transition metals missed by 0.4 eV per atom on average, and a compound carries its elements' errors in proportion.", "The states at the Fermi level are averaged over about 0.1 eV.", "The formation energy is relative to hcp Mg, fcc Pd (ferromagnetic in r²SCAN, unlike the real metal; the moments lower that metal by about 10 meV per Pd atom) and tetragonal In.", "Our list of phases has no other structure of this formula, so none was compared."], "values": {"formation_energy_eV_per_atom": -0.613, "energy_above_hull_meV_per_atom": 32, "cohesive_energy_eV_per_atom": 3.45, "band_gap_eV": 0.0, "states_at_fermi_level_per_eV_per_atom": 0.39, "unenhanced_sommerfeld_coefficient_mJ_per_K2_per_mol_of_atoms": 0.92, "density_g_per_cm3": 6.63, "volume_Å3_per_atom": 18.15, "magnetic_order": "none", "dimensions_of_bonding": 3, "is_polar": false, "nearest_neighbours_Å": {"Mg–Pd": 2.74, "Pd–In": 2.74}, "neighbours": {"Mg": "6 Pd at 2.74 Å, 4 Mg at 3.17 Å and 2 In at 3.17 Å", "Pd": "6 Mg at 2.74 Å, 2 In at 2.74 Å and 4 Pd at 3.17 Å [distorted cuboctahedron]", "In": "6 Pd at 2.74 Å and 6 Mg at 3.17 Å"}, "lowest_mixture_of_other_formulas": [{"formula": "MgPd", "space_group": "Pm-3m", "share_of_atoms": 0.571, "formation_energy_eV_per_atom": -0.717, "structure_is_from": "the Materials Project"}, {"formula": "MgPd2In2", "space_group": "P-3m1", "share_of_atoms": 0.238, "formation_energy_eV_per_atom": -0.617, "structure_is_from": "Alexandria"}, {"formula": "Mg2PdIn", "space_group": "P4/mmm", "share_of_atoms": 0.191, "formation_energy_eV_per_atom": -0.461, "structure_is_from": "Alexandria"}], "energy_above_that_mixture_meV_per_atom": 32}, "structure": {"cell": {"a": 8.96, "c": 5.482}, "sites": [["Mg", "9d", 0.5, 0, 0.5], ["Pd", "9e", 0.5, 0, 0], ["In", "3b", 0, 0, 0.5]], "relaxed_in": "r²SCAN", "before_relaxation": {"source": "a calculated one from the Alexandria database", "space_group": "R-3m", "cell": {"a": 9.03, "c": 5.528}, "sites": [["Mg", "9d", 0.5, 0, 0.5], ["Pd", "9e", 0.5, 0, 0], ["In", "3b", 0, 0, 0.5]]}}, "notes_on_the_results": {"notes": ["No lower state came from starting with parallel spins."]}, "run_times": {"relaxation_and_ground_state": ["The learned potential PET-MAD, first guess at the structure, which DFT may not use (7 atoms): 12 s on 4 vCPUs (AMD EPYC).", "r²SCAN single point, 5 runs (7 atoms): from 7 s (7×7×7 k-mesh, light settings) to 14 s (9×9×9 k-mesh) on 4 vCPUs (AMD EPYC), summing to 48 s.", "r²SCAN relaxation (7 atoms, 7×7×7 k-mesh, 5 steps): 16 s on 4 vCPUs (AMD EPYC).", "r²SCAN single point with band energies (7 atoms, 7×7×7 k-mesh, bands at 189 k-points): 18 s on 4 vCPUs (AMD EPYC).", "Together these used 6.3 vCPU-minutes."]}}